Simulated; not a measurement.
{"formula": "Ti2MnPtC", "space_group": "P4/mmm", "property": "orbital make-up of the electronic states", "method": {"name": "r²SCAN, with Löwdin's projections of the states", "program": "our DFT code", "known_error": "In our tests on 61 crystals, our DFT code and VASP agreed within 0.05 eV on a centre and 1 point on a share nine times in ten, but another choice of orbitals often changes a share by 10 to 60% of itself, and typically moves a centre by 0.1 eV, or by 0.3 for an early metal's d and 0.7 for a metal's p."}, "notes": ["Our DFT code projects the states on free atoms' orbitals, made orthogonal by Löwdin's method, and our own script averages over energy, so counts and shares are approximate.", "A shell's centre is the mean energy of the middle 80% of its filled states, over all its element's atoms, and its marks are the means around their 10% and 90% points. Its count includes its share of the bonds, so a formally empty shell has one too.", "Energies are from the Fermi level, and states are counted down to −12 eV, or −17 for Ti 3d and C 2p. A shell may have gaps between its marks, so its centre is a mean and needn't be a level. Weight in a distant band can pull a mark far out, and the centre too.", "Densities of states are of both spins, and are converged to about 5%, except beside narrow peaks and in dips. Those at the Fermi level are averaged over about 0.1 eV, so beside a steep edge they take in its tail.", "The rest of the states lies in shells that aren't named, such as most elements' outer s, or in no orbital, as between the atoms. Most metals' empty p shells aren't projected on, so their neighbours' counts and shares take in part of that weight.", "These states are calculated without spin–orbit coupling, which would split Pt 5d.", "The remaining notes are on the crystal's structure and ground state.", "r²SCAN can give a metal moments that are too large, or that the real one lacks, and can choose the wrong order."], "structure": {"cell": {"a": 4.167, "c": 3.882}, "sites": [["Ti", "2e", 0, 0.5, 0.5], ["Mn", "1a", 0, 0, 0], ["Pt", "1c", 0.5, 0.5, 0], ["C", "1b", 0, 0, 0.5]], "relaxed_in": "r²SCAN", "starting_structure": "a calculated one from the Alexandria database"}, "values": {"filled_shells": {"Ti 3d": {"electrons_per_atom": 2.8, "centre_eV": -2.6, "lower_mark_eV": -6.0, "upper_mark_eV": -0.4}, "Mn 3d": {"electrons_per_atom": 5.5, "centre_eV": -3.26, "lower_mark_eV": -5.3, "upper_mark_eV": -1.3}, "Pt 5d": {"electrons_per_atom": 9.0, "centre_eV": -3.64, "lower_mark_eV": -4.7, "upper_mark_eV": -2.1}, "C 2p": {"electrons_per_atom": 3.5, "centre_eV": -4.26, "lower_mark_eV": -6.3, "upper_mark_eV": -2.0}}, "states_at_the_fermi_level_per_eV_per_atom": 0.76, "mean_states_per_eV_per_atom_in_ranges_from_the_fermi_level": {"−1.5 to 0 eV": 0.53, "−0.3 to 0 eV": 0.53, "0 to 0.3 eV": 0.69, "0 to 1.5 eV": 1.0}, "shares_at_the_fermi_level_percent": {"Ti 3d": 61, "Mn 3d": 15, "Pt 5d": 10, "C 2p": 2, "the rest": 12}, "states_at_the_fermi_level_per_eV_per_atom_of_its_element": {"Ti 3d": 1.16, "Mn 3d": 0.59, "Pt 5d": 0.38, "C 2p": 0.069}}, "ground_state": {"method": "r²SCAN", "program": "our DFT code", "energy_above_hull_meV_per_atom": 132, "magnetic_order": "antiferromagnetic"}, "notes_on_the_results": {"notes": ["Within 1.5 eV of the Fermi level the density of states, per eV and atom and averaged over about 0.1 eV, is highest (1.53) at +0.95 eV. Within 1.5 eV of the Fermi level it is lowest (0.40) at −0.35 eV."]}, "run_times": {"this_property": ["Our DFT code, r²SCAN single point with density of states (10 atoms, 405 k-points, 2,304-point k-mesh for the density of states, spin-polarised): 27 s on 16 vCPUs (Intel Xeon)."]}}